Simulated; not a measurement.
{"formula": "In2SiF6", "space_group": "P6_3mc", "property": "orbital make-up of the electronic states", "method": {"name": "r²SCAN, with Löwdin's projections of the states", "program": "our DFT code", "known_error": "In our tests on 61 crystals, our DFT code and VASP agreed within 0.05 eV on a centre and 1 point on a share nine times in ten, but another choice of orbitals often changes a share by 10 to 60% of itself, and typically moves a centre by 0.1 eV, or by 0.3 for an early metal's d and 0.7 for a metal's p."}, "notes": ["Our DFT code projects the states on free atoms' orbitals, made orthogonal by Löwdin's method, and our own script averages over energy, so counts and shares are approximate.", "A shell's centre is the mean energy of the middle 80% of its filled states, over all its element's atoms, and its marks are the means around their 10% and 90% points. Its count includes its share of the bonds, so a formally empty shell has one too.", "What a shell has below the lowest energy that is counted, as in the 2s bands of N, O and F, is left out, so its count can be short.", "Energies are from the valence-band top, and states are counted down to −12 eV, or −17 for In 5s. A shell may have gaps between its marks, so its centre is a mean and needn't be a level. Weight in a distant band can pull a mark far out, and the centre too.", "The shares of the highest filled and the lowest empty state are means over any states that are degenerate with them. Those within 0.3 eV can differ, since a flatter band nearby can outweigh that state.", "The rest of the states lies in shells that aren't named, such as most elements' outer s, or in no orbital, as between the atoms.", "These states are calculated without spin–orbit coupling, which would split In 5p.", "The remaining notes are on the crystal's structure and ground state.", "The gap of a halide in r²SCAN is typically 25 to 35% too narrow, by our tests."], "caution": "The crystal's structure or ground state is in some doubt; see the notes after the results.", "values": {"filled_shells": {"In 5s": {"electrons_per_atom": 1.9, "centre_eV": -1.02, "lower_mark_eV": -4.9, "upper_mark_eV": -0.1}, "In 5p": {"electrons_per_atom": 0.4, "centre_eV": -4.18, "lower_mark_eV": -6.1, "upper_mark_eV": -0.8}, "Si 3p": {"electrons_per_atom": 0.7, "centre_eV": -6.46, "lower_mark_eV": -6.6, "upper_mark_eV": -5.7}, "F 2p": {"electrons_per_atom": 5.6, "centre_eV": -4.4, "lower_mark_eV": -6.7, "upper_mark_eV": -2.8}}, "shares_within_0.3_eV_of_the_valence_band_top_percent": {"In 5s": 76, "F 2p": 20, "In 5p": 3, "the rest": 1}, "shares_within_0.3_eV_of_the_conduction_band_bottom_percent": {"In 5p": 83, "F 2p": 6, "In 5s": 2, "the rest": 9}, "shares_of_the_highest_filled_state_percent": {"In 5s": 76, "F 2p": 21, "In 5p": 1, "the rest": 1}, "shares_of_the_lowest_empty_state_percent": {"In 5p": 82, "F 2p": 6, "In 5s": 1, "the rest": 10}}, "structure": {"cell": {"a": 5.815, "c": 9.803}, "sites": [["In", "2a", 0, 0, 0], ["In", "2b", "1/3", "2/3", 0.216], ["Si", "2b", "1/3", "2/3", 0.8197], ["F", "6c", 0.1946, 0.8054, 0.7213], ["F", "6c", 0.4715, 0.5285, 0.9197]], "relaxed_in": "r²SCAN", "starting_structure": "a calculated one from the Open Quantum Materials Database"}, "ground_state": {"method": "r²SCAN", "program": "our DFT code", "energy_above_hull_meV_per_atom": 22, "magnetic_order": "none"}, "notes_on_the_results": {"notes": ["The remaining notes are on the crystal's structure and ground state.", "The crystal lies 22 meV per atom above another structure of this formula, one built by analogy with a form of In₂TiF₆, in space group Fmmm."]}, "run_times": {"this_property": ["Our DFT code, r²SCAN single point with density of states (18 atoms, 75 k-points, 726-point k-mesh for the density of states): 16 s on 16 vCPUs (AMD EPYC)."]}}